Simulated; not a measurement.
{"formula": "HfZr3P4", "space_group": "P3m1", "property": "relaxed structure and formation energy", "method": {"name": "r²SCAN", "program": "dft", "known_error": "On compounds other than oxides and halides in our tests, it missed measured formation enthalpies by 0.06 eV per atom and volumes by 1.6% on average. Its competing phases and elements may have used any of our builds. Put on one zero, their energies agreed within 0.13 meV per atom in nine of ten, but about one magnetic run in fifty ended in another state."}, "notes": ["A learned potential took the relaxation's first steps, and DFT finished it. No distortion of lower symmetry was looked for, except any that an order of spins or orbitals brings, so the crystal may be unstable against one.", "The values with spin–orbit coupling rest on a further run, with no atom moved. All the others leave it out.", "The hull is built from a list of measured and predicted phases of these elements, in the same method. Most of those were relaxed by a learned potential and then loosely by DFT, which in a few left the potential's cell as it was.", "In our tests the cohesive energies of 22 transition metals missed by 0.4 eV per atom on average, and a compound carries its elements' errors in proportion.", "The states at the Fermi level are averaged over about 0.1 eV.", "A label such as Zr1 counts that element's sites, in the structure's order.", "The formation energy is relative to hcp Hf, ω-Zr (lower in r²SCAN than its usual form) and black P (measured enthalpies usually start from red P or else from white P, which lies higher).", "Our list of phases has no other structure of this formula, so none was compared."], "values": {"formation_energy_eV_per_atom": -1.528, "energy_above_hull_meV_per_atom": 1, "cohesive_energy_eV_per_atom": 6.15, "band_gap_eV": 0.0, "states_at_fermi_level_per_eV_per_atom": 0.3, "unenhanced_sommerfeld_coefficient_mJ_per_K2_per_mol_of_atoms": 0.7, "density_g_per_cm3": 6.45, "volume_Å3_per_atom": 18.53, "magnetic_order": "none", "formation_energy_with_spin_orbit_eV_per_atom": -1.528, "band_gap_with_spin_orbit_eV": 0.0, "states_at_fermi_level_with_spin_orbit_per_eV_per_atom": 0.3, "dimensions_of_bonding": 3, "is_polar": true, "nearest_neighbours_Å": {"Hf–P": 2.56, "Zr–P": 2.58}, "neighbours": {"Hf": "6 P (3 at 2.56 and 3 at 2.69 Å), 4 Zr (1 at 3.33 and 3 at 3.60 Å) and 6 Hf at 3.70 Å [HfP₆ octahedron]", "Zr1": "6 P (3 at 2.58 and 3 at 2.73 Å), 1 Hf at 3.33 Å and 9 Zr (3 at 3.61 and 6 at 3.70 Å) [ZrP₆ octahedron, angles 85 to 92°]", "Zr2": "6 P (3 at 2.58 and 3 at 2.72 Å) and 10 Zr (1 at 3.37, 3 at 3.61 and 6 at 3.70 Å) [ZrP₆ octahedron]", "Zr3": "6 P (3 at 2.60 and 3 at 2.72 Å), 7 Zr (1 at 3.37 and 6 at 3.70 Å) and 3 Hf at 3.60 Å [ZrP₆ octahedron]", "P1": "6 Zr at 2.72 Å", "P2": "3 Hf at 2.69 Å and 3 Zr at 2.73 Å", "P3": "6 Zr at 2.58 Å", "P4": "3 Hf at 2.56 Å and 3 Zr at 2.60 Å"}, "lowest_mixture_of_other_formulas": [{"formula": "ZrP", "space_group": "P6_3/mmc", "share_of_atoms": 0.5, "formation_energy_eV_per_atom": -1.557, "structure_is_from": "the Materials Project"}, {"formula": "HfZrP2", "space_group": "P6_3mc", "share_of_atoms": 0.5, "formation_energy_eV_per_atom": -1.501, "structure_is_from": "OQMD"}], "energy_above_that_mixture_meV_per_atom": 1}, "structure": {"cell": {"a": 3.699, "c": 12.507}, "sites": [["Hf", "1a", 0, 0, 0], ["Zr", "1a", 0, 0, 0.2665], ["Zr", "1b", "1/3", "2/3", 0.4992], ["Zr", "1b", "1/3", "2/3", 0.7685], ["P", "1a", 0, 0, 0.6342], ["P", "1b", "1/3", "2/3", 0.1305], ["P", "1c", "2/3", "1/3", 0.3828], ["P", "1c", "2/3", "1/3", 0.8865]], "relaxed_in": "r²SCAN", "before_relaxation": {"source": "a calculated one from the Open Quantum Materials Database", "space_group": "P3m1", "cell": {"a": 3.695, "c": 12.55}, "sites": [["Hf", "1a", 0, 0, 0], ["Zr", "1a", 0, 0, 0.2667], ["Zr", "1b", "1/3", "2/3", 0.499], ["Zr", "1b", "1/3", "2/3", 0.7683], ["P", "1a", 0, 0, 0.6337], ["P", "1b", "1/3", "2/3", 0.1303], ["P", "1c", "2/3", "1/3", 0.383], ["P", "1c", "2/3", "1/3", 0.8861]]}}, "notes_on_the_results": {"notes": ["Through its 6 P, Hf shares a face with 1 Zr, edges with 6 Hf and 3 Zr, and corners with 9 Zr. Through its 6 P, Zr1 shares a face with 1 Hf, edges with 9 Zr, and corners with 6 Hf and 3 Zr (Zr–P–Zr 180°). Through its 6 P, Zr2 shares a face with 1 Zr, edges with 9 Zr, and corners with 9 Zr (Zr–P–Zr 134 to 180°). Through its 6 P, Zr3 shares a face with 1 Zr, edges with 3 Hf and 6 Zr, and corners with 3 Hf and 6 Zr (Zr–P–Zr 134°).", "The relaxed crystal is itself among the listed phases, one from OQMD.", "No lower state came from starting with parallel spins.", "Its electrons could fill whole bands, but these overlap the next by at least 1.08 eV."]}, "run_times": {"relaxation_and_ground_state": ["The learned potential PET-MAD, first guess at the structure, which DFT may not use (8 atoms): 10 s on 4 vCPUs (AMD EPYC).", "r²SCAN single point, 5 runs (8 atoms): from 9 s (225 k-points, spin-polarised, light settings) to 18 s (676 k-points) on 4 vCPUs (AMD EPYC), summing to 62 s.", "r²SCAN relaxation (8 atoms, 300 k-points, 4 steps): 8 s on 16 vCPUs (AMD EPYC).", "r²SCAN single point with band energies (8 atoms, 432 k-points, bands at 184 k-points): 11 s on 16 vCPUs (AMD EPYC).", "r²SCAN single point with density of states (8 atoms, 144 k-points, 1,152-point k-mesh for the density of states): 17 s on 4 vCPUs (AMD EPYC).", "r²SCAN+SOC single point with density of states (8 atoms, 144 k-points, 1,152-point k-mesh for the density of states): 21 s on 16 vCPUs (AMD EPYC).", "Together these used 17 vCPU-minutes."]}}